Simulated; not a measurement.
{"formula": "Rb2Cu2TiS4", "space_group": "P4_2/mcm", "property": "the gap and the moments in HISS, a hybrid with two range separations", "method": {"name": "a middle-range hybrid, starting from the crystal as relaxed in r²SCAN", "program": "dft", "run_in": "HISS", "in_general": "HISS has exact exchange only at middle range (Lucero et al., 2012). Spin–orbit coupling and zero-point motion are left out. Allowing for those, in our tests it usually beat HSE06 in main-group semiconductors above 1.5 eV (tetrahedral ones mostly within 0.3), copper and silver halides, and wide-gap ionic crystals, though there it stays too narrow. Narrower gaps were too wide, and transition-metal oxides' by up to 3 eV. The DFT code gives the levels and the moments, and our own scripts find the band edges among them.", "caveats": ["The authors of HISS fitted its three parameters partly to the band gaps of a small set of solids, and this crystal may have been among them."]}, "notes": ["The DFT code calculated the crystal as relaxed in r²SCAN, with no atom moved, in HISS, which has exact exchange only at middle range, on PBE: at most 36%, where two electrons are 0.8 Å apart, and none where they meet or are far apart."], "values": {"band_gap_by_HISS_in_eV": 2.95, "excess_of_the_least_direct_gap_over_the_band_gap_by_HISS_in_eV": 0.45}, "structure": {"cell": {"a": 5.591, "c": 13.294}, "sites": [["Rb", "4i", 0.2611, 0.2611, 0], ["Cu", "4e", 0, 0.5, 0.25], ["Ti", "2b", 0, 0, 0.25], ["S", "8o", 0.2387, 0.2387, 0.3454]], "relaxed_in": "r²SCAN", "starting_structure": "a measured one from the Crystallography Open Database"}, "notes_on_the_results": {"notes": ["Band gap (HISS): 2.95 eV, indirect, from M to Γ. The least direct gap is 3.40 eV, at X. r²SCAN's own gap is 1.85 eV, and its least direct gap is 2.11 eV."]}, "run_times": {"this_calculation": ["HISS single point with band energies (18 atoms, 32 k-points, bands at 1 k-point): 71 s on 16 vCPUs (AMD EPYC)."]}}